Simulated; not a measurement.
{"formula": "Na3FeO4", "space_group": "P2/c", "property": "Bader charges", "method": {"name": "r²SCAN+U (U = 2.5 eV on Fe), with Bader's analysis of the density", "program": "our DFT code", "known_error": "In our tests on over 100 crystals, our DFT code's and VASP's mean charges of an element differed by 0.01 e in the median, and by about 0.3 e at most, in perchlorates, where our DFT code's match a calculation with all the electrons."}, "notes": ["Sites are numbered by element in the order of the structure's list, and are given only where an element's atoms differ by 0.05 e or more.", "A Bader charge is not an oxidation state: in a salt it's usually smaller, and in an alloy it also counts how the atoms share the space.", "Our own script averages the atoms' charges, and gives any maximum of the density on a bond between two like atoms of a non-metal or metalloid to those atoms.", "The remaining notes are on the crystal's structure and ground state.", "In our tests on oxides, the gap in r²SCAN with a U missed measured ones by 0.5 eV on average, and was about as often too wide as too narrow.", "r²SCAN+U can choose the wrong magnetic order, or give one to a crystal that really has none."], "caution": "The crystal's structure or ground state is in some doubt; see the notes after the results.", "values": {"mean_charges_e": {"Na": 0.86, "Fe": 1.96, "O": -1.14}, "charges_of_unlike_sites_e": {"O1": -1.17, "O2": -1.11}, "mean_basin_volumes_Å3": {"Na": 7.8, "Fe": 6.6, "O": 14.4}}, "structure": {"cell": {"a": 5.653, "b": 6.368, "c": 5.187, "beta": 109.76}, "sites": [["Na", "2e", 0, 0.1168, 0.25], ["Na", "2e", 0, 0.6272, 0.25], ["Na", "2f", 0.5, 0.3817, 0.25], ["Fe", "2f", 0.5, 0.8735, 0.25], ["O", "4g", 0.284, 0.321, 0.5506], ["O", "4g", 0.3124, 0.097, 0.9915]], "relaxed_in": "r²SCAN+U (U = 2.5 eV on Fe)", "starting_structure": "a calculated one from the Materials Project"}, "ground_state": {"method": "r²SCAN+U", "program": "our DFT code", "energy_above_hull_meV_per_atom": 21, "magnetic_order": "antiferromagnetic"}, "notes_on_the_results": {"notes": ["The remaining notes are on the crystal's structure and ground state.", "Another structure of this formula, one from the Materials Project in space group C2/m, lies 9 meV per atom below the crystal."]}, "run_times": {"this_property": ["Our DFT code, r²SCAN+U single point with Bader charges (32 atoms, 108 k-points, spin-polarised): 48 s on 16 vCPUs (Intel Xeon)."]}}